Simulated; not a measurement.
{"formula": "Fe3RhPt4", "space_group": "Pmma", "property": "plasma frequency and Fermi velocity", "method": {"name": "r²SCAN", "program": "The DFT code and BoltzTraP2 26.3.1", "known_error": "In our tests on 28 metals, its plasma frequencies missed the measured ones by 13% in the median and were mostly too high, most of all in the magnets Fe and FeSn, at 1.7 and 2.6 times the measured."}, "notes": ["BoltzTraP2 interpolated the bands from 2784 irreducible k-points. The sums over the Fermi surface are at 300 K, without spin–orbit coupling. The plasma frequency is Drude's, unscreened. All electrons are taken to have one mean free path λ, which isn't calculated. Correlations that make electrons heavier are left out.", "These are the figures of the magnetic order that is given, and can change much with that order.", "The remaining notes are on the crystal's structure and ground state.", "r²SCAN puts the magnetic metals Cr, Fe and Co too low in energy beside many of their compounds, so one that has been made can seem unstable, most of all where that element is among its competing phases.", "r²SCAN can give a metal moments that are too large, or that the real one lacks, and can choose the wrong order."], "structure": {"cell": {"a": 8.839, "b": 5.429, "c": 4.7}, "sites": [["Fe", "2a", 0, 0, 0], ["Fe", "2e", 0.25, 0, 0.3297], ["Fe", "2f", 0.25, 0.5, 0.3257], ["Rh", "2b", 0, 0.5, 0], ["Pt", "4h", 0, 0.2479, 0.5], ["Pt", "4k", 0.25, 0.2512, 0.8393]], "relaxed_in": "r²SCAN", "starting_structure": "a calculated one from the Alexandria database"}, "values": {"plasma_frequency_eV": 3.78, "rms_fermi_velocity_1e5_m_per_s": 3.58, "resistivity_times_mean_free_path_1e-16_ohm_m2": 14.7, "lowest_plasma_frequency_eV": 3.06, "highest_plasma_frequency_eV": 4.41, "resistivity_times_mean_free_path_along_best_axis_1e-16_ohm_m2": 11.7, "resistivity_times_mean_free_path_along_worst_axis_1e-16_ohm_m2": 18.9, "spin_polarisation_of_current_percent": 50}, "ground_state": {"method": "r²SCAN", "program": "dft", "energy_above_hull_meV_per_atom": 28, "magnetic_order": "ferromagnetic"}, "notes_on_the_results": {"notes": ["The plasma frequency is 4.41 eV along b, 3.75 along c and 3.06 along a, with a root mean square of 3.78.", "The resistivity times λ is 11.7 × 10⁻¹⁶ Ω m² along b, 15.1 along c and 18.9 along a, with a harmonic mean of 14.7.", "The mean plasma frequency is 3.27 eV for the majority spin and 1.89 eV for the minority spin, which add in squares. In these sums the two spins have 0.26 and 0.34 states per eV and atom, with root-mean-square velocities of 4.71 and 2.38 × 10⁵ m/s. With one relaxation time, the current's spin polarisation is 50%, in favour of the majority spin."]}, "run_times": {"this_property": ["r²SCAN single point with band energies, 29 runs (16 atoms, 392 k-points, spin-polarised): from 38 s (bands at 160 k-points) to 3.3 min (bands at 207 k-points) on 16 vCPUs, summing to 37 min.", "BoltzTraP2, band interpolation and Boltzmann transport, 5 runs (16 atoms, 21 bands): from 10 s (72 irreducible k-points) to 72 s (2,784 irreducible k-points) on 4 vCPUs (AMD EPYC), summing to 2.1 min.", "Together these used 10 vCPU-hours."]}}